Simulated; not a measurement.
{"formula": "Rb3AsBr6", "space_group": "P2_1/c", "property": "orbital make-up of the electronic states", "method": {"name": "r²SCAN+rVV10, with Löwdin's projections of the states", "program": "our DFT code", "known_error": "In our tests on 61 crystals, our DFT code and VASP agreed within 0.05 eV on a centre and 1 point on a share nine times in ten, but another choice of orbitals often changes a share by 10 to 60% of itself, and typically moves a centre by 0.1 eV, or by 0.3 for an early metal's d and 0.7 for a metal's p."}, "notes": ["Our DFT code projects the states on free atoms' orbitals, made orthogonal by Löwdin's method, and our own script averages over energy, so counts and shares are approximate.", "A shell's centre is the mean energy of the middle 80% of its filled states, over all its element's atoms, and its marks are the means around their 10% and 90% points. Its count includes its share of the bonds, so a formally empty shell has one too.", "Energies are from the valence-band top, and states are counted down to −17 eV. A shell may have gaps between its marks, so its centre is a mean and needn't be a level. Weight in a distant band can pull a mark far out, and the centre too.", "The shares of the highest filled and the lowest empty state are means over any states that are degenerate with them. Those within 0.3 eV can differ, since a flatter band nearby can outweigh that state.", "The rest of the states lies in shells that aren't named, such as most elements' outer s, or in no orbital, as between the atoms. Most metals' empty p shells aren't projected on, so their neighbours' counts and shares take in part of that weight.", "These states are calculated without spin–orbit coupling, which would split Br 4p and Rb 4p.", "The remaining notes are on the crystal's structure and ground state.", "The gap of a halide in r²SCAN+rVV10 is typically 25 to 35% too narrow, by our tests."], "caution": "The crystal's structure or ground state is in some doubt; see the notes after the results.", "structure": {"cell": {"a": 7.607, "b": 8.425, "c": 13.651, "beta": 124.4}, "sites": [["Rb", "2a", 0, 0, 0], ["Rb", "4e", 0.2916, 0.0902, 0.7544], ["As", "2d", 0.5, 0, 0.5], ["Br", "4e", 0.165, 0.0336, 0.2784], ["Br", "4e", 0.2572, 0.6589, 0.0499], ["Br", "4e", 0.4083, 0.2245, 0.0584]], "relaxed_in": "r²SCAN+rVV10", "starting_structure": "a calculated one from the Alexandria database"}, "values": {"filled_shells": {"Rb 4p": {"electrons_per_atom": 6.0, "centre_eV": -9.41, "lower_mark_eV": -9.6, "upper_mark_eV": -9.3}, "As 4s": {"electrons_per_atom": 2.0, "centre_eV": -9.17, "lower_mark_eV": -14.0, "upper_mark_eV": -0.3}, "As 4p": {"electrons_per_atom": 2.3, "centre_eV": null, "lower_mark_eV": null, "upper_mark_eV": -3.5}, "Br 4p": {"electrons_per_atom": 5.5, "centre_eV": -1.27, "lower_mark_eV": -3.1, "upper_mark_eV": -0.5}}, "shares_within_0.3_eV_of_the_valence_band_top_percent": {"Br 4p": 82, "As 4s": 16, "the rest": 2}, "shares_within_0.3_eV_of_the_conduction_band_bottom_percent": {"As 4p": 54, "Br 4p": 31, "the rest": 15}, "shares_of_the_highest_filled_state_percent": {"Br 4p": 82, "As 4s": 17, "the rest": 2}, "shares_of_the_lowest_empty_state_percent": {"As 4p": 53, "Br 4p": 26, "the rest": 21}}, "ground_state": {"method": "r²SCAN+rVV10", "program": "our DFT code", "energy_above_hull_meV_per_atom": 43, "magnetic_order": "none"}, "notes_on_the_results": {"notes": ["Part of As 4p lies far down, among the s bands, which pull its lower mark down to −11.7 eV, and can pull its centre too, which comes out at −4.11 eV, so neither is given as a value.", "The highest energy at which Rb 4p holds most of the states is −9.17 eV, and the next band begins 5.50 eV above that.", "The remaining notes are on the crystal's structure and ground state.", "Learned potentials relaxed some other structures of this formula and put them higher, and DFT didn't calculate them, so one may still be lower."]}, "run_times": {"this_property": ["Our DFT code, r²SCAN+rVV10 single point with density of states (20 atoms, 36 k-points, 280-point k-mesh for the density of states): 1.7 min on 16 vCPUs (Intel Xeon)."]}}